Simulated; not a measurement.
{"formula": "K3(AsF6)Cl2", "space_group": "C2/m", "property": "band gap", "method": {"name": "HSE06, without phonons or spin–orbit coupling, but for the values that name the coupling", "program": "dft"}, "structure": {"cell": {"a": 14.949, "b": 7.419, "c": 4.664, "beta": 89.73}, "sites": [["K", "2a", 0, 0, 0], ["K", "4f", 0.25, 0.25, 0.5], ["As", "2d", 0, 0.5, 0.5], ["Cl", "4i", 0.1968, 0, 0.9919], ["F", "4i", 0.3978, 0, 0.3222], ["F", "8j", 0.0412, 0.332, 0.2737]], "relaxed_in": "r²SCAN", "starting_structure": "a calculated one from the Alexandria database"}, "values": {"band_gap_eV": 5.01, "gap_type": "direct", "valence_top_at": "Γ", "conduction_bottom_at": "Γ", "least_direct_gap_eV": 5.01, "band_gap_with_spin_orbit_eV": 5.01}, "ground_state": {"method": "r²SCAN", "program": "dft", "energy_above_hull_meV_per_atom": 59, "band_gap_eV": 4.06, "magnetic_order": "none"}, "notes_on_the_results": {"notes": ["Spin–orbit coupling doesn't change the gap in r²SCAN on this structure, and so is taken not to change HSE06's."], "on_the_method": {"known_error": "In our tests on ten ionic halides to which it gave 4 to 6 eV, HSE06 was 1.1 to 2.6 eV narrower than the measured band gap."}}, "run_times": {"this_property": ["HSE06 single point with band energies (12 atoms, 32 k-points, bands at 2 k-points): 32 s on 16 vCPUs (Intel Xeon).", "r²SCAN+SOC single point with band energies (12 atoms, 36 k-points, with a search for the band edges over many further k-points): 22 s on 16 vCPUs (Intel Xeon).", "Together these used 14 vCPU-minutes.", "Of these, the runs added for a study of the band edges with spin–orbit coupling (methods run: r²SCAN+SOC) used 5.9 vCPU-minutes.", "A calculation may also rest on runs that weren't added for it."]}}